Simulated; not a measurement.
{"material": "perovskite SrTiO₃ with 1 Ca for Ti and 1 O vacancy in 8 formula units, in the lowest arrangement found, stress-free", "wanted": "its permittivity, soft modes and gap, as a capacitor's dielectric", "series": ["perovskite SrTiO₃ with 1 M for Ti and 1 O vacancy in 8 formula units, in the lowest arrangement found, stress-free: M changes", "perovskite SrTiO₃ with n times 1 Ca for Ti and 1 O vacancy, in the lowest arrangement found, stress-free: the share changes", "perovskite ATiO₃ with 1 Ca for Ti and 1 O vacancy in 8 formula units, in the lowest arrangement found, stress-free: A changes", "perovskite SrMO₃ with 1 Ca for M and 1 O vacancy in 8 formula units, in the lowest arrangement found, stress-free: M changes"], "method": "Plane-wave PAW DFT in VASP 6.6.1 (a patched build, r10), at 0 K and without spin, in a neutral periodic cell, Sr₈Ti₇CaO₂₃. It has a cutoff of 600 eV, mostly the GW potentials, a correction for Pulay stress, and 8 k-points, moved a quarter of a step off Γ. The learned potential PET-MAD relaxed all 3 distinct arrangements of the added and missing atoms. It then searched for distortions from 40 shaken starts, and PBEsol relaxed its lowest 3 minima and went on from the lowest. Each functional relaxed the atoms and the lattice itself, and went on downhill wherever a vibration at Γ was unstable, alone or with a strain, whose stiffness was taken from the learned potential. So only distortions with this cell's period were tried. Force constants are by central differences: along all 114 directions in PBEsol, and along the soft and polar ones (22 in r²SCAN+rVV10 and 26 in the LDA) in the others, with PBEsol's between the rest. Optical permittivities and Born charges are by perturbation theory, which VASP doesn't have for meta-GGAs. So each permittivity that is labelled r²SCAN+rVV10 has that functional's structure and forces, but PBEsol's optical part and Born charges on that structure. For fields of 1 MV/cm, the atoms are relaxed at fixed strain under the field's forces on their zero-field Born charges, with the symmetry that the field leaves. Gaps are on a finer mesh through Γ. A hybrid's is for the r²SCAN+rVV10 structure, as PBEsol's gap there plus the hybrid's change from it on a coarse mesh. The dielectric-dependent hybrid is PBE0 with its share of exact exchange set to 1 over PBEsol's mean optical permittivity there.", "definitions": "Permittivities are relative and at fixed strain, for one domain with classical ions at 0 K, and have no part from moving walls, hopping defects or carriers. a, b and c are the conventional axes of the ideal perovskite structure, as this cell deforms them. Where it shears them, values along a, b and c are along the three perpendicular directions that lie nearest to them. A mean is a third of the trace. A numerical range is for every force constant being 0.1 eV/Å² stiffer or softer, and a permittivity is given as over a value where a direction that carries a dipole is too flat to resolve. The permittivity between two fields is the change in electric displacement over the change in field, each applied to the relaxed cell. An axis's soft mode is the lowest transverse vibration that gives at least a tenth of the ions' permittivity along it, or else the one that gives most. Where several give about a tenth, a slight change in the forces can change which that is. A negative frequency is an imaginary one. A polar distortion is one that allows a polarisation which the ions on their ideal sites wouldn't, and may be only a dopant's off-centring. Shifts are from the nearest ideal sites, less the anions' mean shift. Their polarisation has no part from the electrons, and includes that of the atoms that move around a dopant or vacancy, which isn't ferroelectricity. Space groups hold within 0.012 Å, and coordinations are Hoppe's effective ones. A cell's framework is the bonds of the cations on Ti's sites, up to 1.3 times each one's mean length. The cell counts as its phase while it keeps most of the ideal framework's bonds, gains few others, and keeps roughly its shape, so it may be tilted, distorted, or rebuilt around a dopant.", "known_errors": ["Against measurements, where the first method is judged by marks that were set beforehand. In these checks alone, a cell with any polar distortion counts as having a 1/ε of 0, since none of the measured crystals is ferroelectric.", "1/ε of titanates and KTaO₃ at room temperature, in r²SCAN+rVV10, PBEsol and the LDA: 5 values are off by a mean 46%, 61% and 32%, or with signs −43%, −61% and −12% (mark 20%). That misses. Scored again afterwards, with each polar cell's own permittivity: 5 values are off by a mean 36%, 42% and 32%, or with signs −33%, −41% and −12%.", "1/ε of rutile, titanates and BaZrO₃ under 50 K, in r²SCAN+rVV10, PBEsol and the LDA: 6 values are off by a mean 32%, 49% and 31%, or with signs −27%, −49% and −2.7% (mark 20%). That misses.", "1/ε between undoped oxides or their axes, in r²SCAN+rVV10, PBEsol and the LDA: 20 changes are off by 23%, 24% and 26% of their mean size (mark 50%); the sign is right in 20, 20 and 20 of 20 (mark 80%). That passes. Scored again afterwards, with each polar cell's own permittivity: 20 changes are off by 24%, 26% and 26% of their mean size; the sign is right in 20, 19 and 20 of 20.", "1/ε with doping or alloying, in rutile, perovskites and MgO, where Al in rutile has only a sign, in r²SCAN+rVV10, PBEsol and the LDA: 7 changes are off by 132%, 122% and 136% of their mean size (mark 50%); the sign is right in 8, 5 and 7 of 10 (mark 80%). That misses. Scored again afterwards, with each polar cell's own permittivity: 7 changes are off by 62%, 72% and 63% of their mean size; the sign is right in 8, 6 and 7 of 10.", "Whether a crystal, alloy or strained film is ferroelectric when cold, in r²SCAN+rVV10, PBEsol and the LDA: it's right in 17, 15 and 17 of 19 (mark 80%). That passes.", "SrTiO₃'s permittivity between ±1 MV/cm at room temperature, from a fit that is probably extrapolated, and which of two directions in rutile a field lowers more, in r²SCAN+rVV10, PBEsol and the LDA: 1 value is off by 39%, 54% and 17%, or with signs 39%, 54% and 17% (mark 30%); the sign is right in 1, 1 and 1 of 1 (mark 100%). That misses.", "Undoped oxides' soft modes at room temperature, in r²SCAN+rVV10, PBEsol and the LDA: 11 values are off by a mean 17%, 27% and 15%, or with signs −14%, −27% and −9% (mark 15%). That misses.", "Undoped oxides' lattice constants at room temperature, in r²SCAN+rVV10, PBEsol and the LDA: 12 values are off by a mean 0.2%, 0.3% and 1.2%, or with signs −0.2%, −0.3% and −1.2% (mark 0.5%). That passes.", "Undoped oxides' optical permittivity, which for the first method is PBEsol's on its structure, in r²SCAN+rVV10, PBEsol and the LDA: 7 values are off by a mean 15%, 16% and 15%, or with signs 15%, 16% and 15% (mark 10%). That misses.", "Undoped oxides' gaps, mostly optical ones, in HSE06, the dielectric-dependent hybrid, r²SCAN+rVV10, PBEsol and the LDA: 18 values are off by a mean 8%, 6%, 29%, 42% and 40%, or with signs −2.6%, 3.0%, −29%, −42% and −40% (mark 10%); 11 changes are off by 38%, 20%, 38%, 48% and 43% of their mean size (mark 50%); the sign is right in 10, 11, 10, 9 and 10 of 11 (mark 80%). That passes.", "Undoped SrTiO₃ is slightly ferroelectric here in r²SCAN+rVV10 and PBEsol, but not in the LDA, so a change that undoes this can raise its permittivity. The real crystal isn't polar even when cold, because of its ions' quantum motion, which is left out here.", "A ferroelectric cell's permittivity is that of one frozen domain. So a dopant or strain that makes it more polar can lower it here, and yet raise it at room temperature, by bringing the Curie point nearer. No such permittivity has a check against measurements.", "A finer k-mesh moved a soft mode's force constant by up to 0.1 eV/Å² in rutile, anatase and SrTiO₃, which is about 3% of a permittivity of 100, and 30% of one of 1,000. Equivalent axes can differ by as much. Four cases were repeated whole on finer meshes, which moved their gaps by under 1%.", "In the first 63 repeats in Quantum ESPRESSO, with other potentials, PBEsol's 1/ε differed by a median 3%. Soft crystals differed more: KTaO₃'s permittivity was about 330 here and 2,500 there, and BaO's 109 and 75.", "A doped cell is one arrangement, and not an average over them. So the arrangement, and the cell's shape, can decide the sign of a change, and of a trend with the share.", "The learned potential slightly favours polar forms. Of the first 135 cells that were searched again from another seed, two ended lower, by 1 and 4 meV per formula unit. "], "doubts": ["Some of these results are doubtful; see the notes after them."], "static_permittivity_along_a_b_c": {"r²SCAN+rVV10": [81.1, 64.6, 135], "PBEsol": [71.1, 65.2, 140], "LDA": [104, 58.6, 133]}, "mean_static_permittivity": {"r²SCAN+rVV10": 93.4, "PBEsol": 92.0, "LDA": 98.5}, "principal_static_permittivities": {"r²SCAN+rVV10": [60.8, 79.3, 140], "PBEsol": [60.6, 72.0, 143], "LDA": [58.3, 104, 133]}, "optical_permittivity_along_a_b_c": {"PBEsol on the r²SCAN+rVV10 structure": [5.42, 5.43, 5.46], "PBEsol": [5.39, 5.4, 5.45], "LDA": [5.54, 5.49, 5.56]}, "along c (the most polarisable axis in PBEsol)": {"static_permittivity's_numerical_range": {"r²SCAN+rVV10": [118, "no upper bound"], "PBEsol": [118, "no upper bound"], "LDA": [119, "no upper bound"]}, "permittivity_between_fields_of_±1_MV_per_cm": {"r²SCAN+rVV10": 204, "PBEsol": 215, "LDA": 181}, "polarisation_gained_in_each_field_uC_per_cm2": {"r²SCAN+rVV10": [7.19, 28.72], "PBEsol": [7.35, 30.56], "LDA": [7.94, 23.9]}, "energy_stored_in_each_field_J_per_cm3": {"r²SCAN+rVV10": [3.08, 5.2], "PBEsol": [3.19, 6.24], "LDA": [3.51, 8.94]}}, "soft_mode_along_a_b_c_per_cm": {"r²SCAN+rVV10": [138, 57, 40], "PBEsol": [139, 122, 38], "LDA": [90, 222, 87]}, "its_share_of_the_ions'_permittivity": {"r²SCAN+rVV10": [0.18, 0.15, 0.14], "PBEsol": [0.1, 0.1, 0.22], "LDA": [0.16, 0.13, 0.18]}, "the_cell's_lowest_and_highest_optical_vibration_per_cm": {"PBEsol": [38, 861]}, "gap_eV": {"r²SCAN+rVV10": 2.41, "PBEsol": 2.09, "LDA": 1.95, "HSE06": 3.56, "dielectric-dependent hybrid": 3.7}, "dielectric-dependent_hybrid's_share_of_exact_exchange": 0.184, "space_group": {"r²SCAN+rVV10": "P1, with a polar distortion", "PBEsol": "P1, with a polar distortion", "LDA": "P1, with a polar distortion"}, "a_b_c_A": {"r²SCAN+rVV10": [3.959, 3.908, 3.949], "PBEsol": [3.951, 3.91, 3.938], "LDA": [3.906, 3.872, 3.897]}, "angles_deg": {"r²SCAN+rVV10": [90.0, 90.0, 90.3], "PBEsol": [90.0, 89.9, 90.4], "LDA": [89.9, 89.9, 90.5]}, "volume_per_formula_unit_A3": {"r²SCAN+rVV10": 61.09, "PBEsol": 60.83, "LDA": 58.94}, "mean_polar_shift_of_Ti_along_a_b_c_A": {"r²SCAN+rVV10": [-0.061, -0.025, 0.061], "PBEsol": [-0.067, -0.034, 0.065], "LDA": [-0.04, -0.028, 0.047]}, "polarisation_of_the_ions'_shifts_by_formal_charges_uC_per_cm2": {"r²SCAN+rVV10": 11.9, "PBEsol": 13.7, "LDA": 9.8}, "mean_angle_at_the_anions_that_join_octahedra_deg": {"r²SCAN+rVV10": 168.1, "PBEsol": 166.6, "LDA": 166.7}, "what_explains_them_in_r²SCAN+rVV10": {"by_element": {"Sr": {"mean_bond_A": 2.727, "shortest_bond_A": 2.501, "coordination": 10.3, "largest_shift_A": 0.19, "mean_PBEsol_born_charge_along_a_b_c_e": [2.48, 2.62, 2.47]}, "Ti": {"mean_bond_A": 1.936, "shortest_bond_A": 1.74, "coordination": 5.5, "largest_shift_A": 0.18, "mean_PBEsol_born_charge_along_a_b_c_e": [6.14, 6.02, 6.23]}, "Ca": {"mean_bond_A": 2.152, "shortest_bond_A": 2.143, "coordination": 5.0, "largest_shift_A": 0.1, "mean_PBEsol_born_charge_along_a_b_c_e": [3.33, 2.32, 3.32]}, "O": {"largest_shift_A": 0.44, "mean_PBEsol_born_charge_along_a_b_c_e": [-2.88, -2.84, -2.9]}}, "framework's_bonds": {"ideal": 46, "lost": 0, "new": 0}, "cations_on_the_sites_beside_each_anion_vacancy": ["Ca Ti"], "valence_edge": {"over_the_mean_potential_at_the_oxygen_cores_eV": 122.17, "elements'_shares": {"O": 0.95}}, "conduction_edge": {"over_the_mean_potential_at_the_oxygen_cores_eV": 124.58, "elements'_shares": {"Ti": 0.93, "O": 0.05}}}, "changes": {"from": "perovskite SrTiO₃, stress-free", "1000 over the mean static permittivity": {"r²SCAN+rVV10": 9.2, "PBEsol": 7.8, "LDA": 8.7, "methods_agree_on_the_sign": "yes"}, "the permittivity between fields of ±1 MV/cm along the most polarisable axis": {"r²SCAN+rVV10": -35.0, "PBEsol": -52.0, "LDA": -14.0, "methods_agree_on_the_sign": "yes"}, "the gap, in eV": {"r²SCAN+rVV10": 0.03, "PBEsol": -0.03, "LDA": -0.03, "HSE06": 0.07, "dielectric-dependent hybrid": 0.28, "methods_agree_on_the_sign": "no"}}, "r²SCAN+rVV10_structure": {"cell_A": [[7.918, -0.023, 0.003], [-0.023, 7.815, 0.001], [0.003, 0.001, 7.898]], "fractional_positions": {"Sr": "0.9856 0.0023 0.0145; 0.9861 0.9983 0.4975; 0.9936 0.4979 0.0044; 0.9913 0.4987 0.4926; 0.5099 0.9953 0.0193; 0.5086 0.9933 0.4921; 0.5004 0.5006 0.0112; 0.5037 0.5014 0.5013", "Ti": "0.2448 0.2385 0.2553; 0.2415 0.2713 0.7481; 0.2422 0.7430 0.2515; 0.7441 0.2518 0.2566; 0.7419 0.2392 0.7564; 0.7461 0.7459 0.2571; 0.7527 0.7426 0.7586", "Ca": "0.2500 0.7625 0.7497", "O": "0.2468 0.2563 0.9920; 0.0033 0.2560 0.2555; 0.2488 0.0079 0.2251; 0.2585 0.2111 0.5060; 0.0086 0.2130 0.7464; 0.2898 0.7481 0.0185; 0.0024 0.7409 0.2246; 0.2580 0.4972 0.2729; 0.2350 0.7985 0.4793; 0.9823 0.7974 0.7713; 0.2222 0.4913 0.7206; 0.7566 0.2445 0.9989; 0.5042 0.2470 0.2452; 0.7558 0.0008 0.2536; 0.7473 0.2596 0.4977; 0.4945 0.2537 0.7552; 0.7295 0.0076 0.7405; 0.7296 0.7531 0.0012; 0.5108 0.7507 0.2745; 0.7496 0.4973 0.2403; 0.7794 0.7402 0.4928; 0.5209 0.7478 0.7166; 0.7731 0.4972 0.7552"}}, "notes_on_the_results": {"doubts": ["In r²SCAN+rVV10, PBEsol and the LDA a vibration that carries a dipole is so soft that the static permittivity along c (the most polarisable axis in PBEsol) is uncertain by more than 20%.", "In r²SCAN+rVV10, PBEsol and the LDA a field of 1 MV/cm seems to switch the cell to another polarisation or form, which may even lie slightly lower, so the permittivity between the fields includes that jump, and may not be reversible.", "In r²SCAN+rVV10, PBEsol and the LDA the cell is polar, so its permittivity may be a frozen ferroelectric's, and far from that at room temperature."]}, "run_times": ["a search with the learned potential PET-MAD (39 atoms): 389 s on 16 vCPUs (AMD EPYC).", "PBEsol relaxation in VASP, 4 runs (39 atoms): 291 to 516 s each on 32 vCPUs (AMD EPYC, Intel Xeon).", "PBEsol forces on displaced atoms in VASP, 13 runs (39 atoms): 1,136 to 2,523 s each on 32 vCPUs (AMD EPYC, Intel Xeon).", "r²SCAN+rVV10 relaxation in VASP (39 atoms): 1,142 s on 32 vCPUs (AMD EPYC).", "PBEsol permittivity and Born charges by perturbation theory in VASP, 2 runs (39 atoms): 1,148 to 1,384 s each on 32 vCPUs (AMD EPYC).", "r²SCAN+rVV10 forces on displaced atoms in VASP, 9 runs (39 atoms): 843 to 1,752 s each on 32 vCPUs (AMD EPYC, Intel Xeon).", "r²SCAN+rVV10 relaxation under constant forces in VASP, 8 runs (39 atoms): 1,246 to 1,517 s each on 32 vCPUs (AMD EPYC, Intel Xeon).", "r²SCAN+rVV10 levels on a fine mesh in VASP (39 atoms): 599 s on 32 vCPUs (Intel Xeon).", "PBEsol relaxation under constant forces in VASP, 4 runs (39 atoms): 477 to 1,269 s each on 32 vCPUs (AMD EPYC).", "PBEsol levels on a fine mesh in VASP, 2 runs (39 atoms): 345 to 862 s each on 32 vCPUs (AMD EPYC, Intel Xeon).", "LDA relaxation in VASP (39 atoms): 523 s on 32 vCPUs (AMD EPYC).", "LDA forces on displaced atoms in VASP, 4 runs (39 atoms): 1,109 to 1,328 s each on 32 vCPUs (AMD EPYC, Intel Xeon).", "LDA permittivity and Born charges by perturbation theory in VASP (39 atoms): 1,385 s on 32 vCPUs (AMD EPYC).", "LDA relaxation under constant forces in VASP, 3 runs (39 atoms): 345 to 1,274 s each on 32 vCPUs (AMD EPYC, Intel Xeon).", "LDA levels on a fine mesh in VASP (39 atoms): 528 s on 32 vCPUs (AMD EPYC).", "HSE06 single point in VASP (39 atoms): 983 s on 32 vCPUs (AMD EPYC).", "dielectric-dependent hybrid single point in VASP (39 atoms): 957 s on 32 vCPUs (AMD EPYC)."]}